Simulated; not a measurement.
{"formula": "SrMg2Rh", "space_group": "Cmcm", "property": "optical response and colour of a metal", "method": {"name": "r²SCAN", "program": "dft", "known_error": "In our tests on 21 metals, its reflectance near 633 nm missed the measured one by 4 percentage points in the median, but by 19 to 28 in copper, TiN and AuAl₂, and in an earlier test by 38 in VN."}, "notes": ["The spectrum is that of independent particles, without local fields or spin–orbit coupling. The free electrons' damping isn't calculated, but taken as 0.1 eV. The transitions between bands are smeared by 0.1 eV, and their lifetimes, which would smooth peaks and dips, are left out.", "A reflectance is a flat surface's at normal incidence, and the colour is that of its mirror reflection in daylight. They and ε are means over polarisations. The film is free-standing and has that mean ε, and the sunlight is AM1.5G. The sphere is far smaller than the wavelength, and a value for a range is a mean over photon energy.", "The lowest plasmon is taken as the first energy at which ε₁ rises through zero with an ε₂ under 2, or under 5 if that zero is sharp. The strongest peak of energy loss can lie far higher."], "values": {"unscreened_plasma_energy_of_free_electrons_eV": 3.97, "least_unscreened_plasma_energy_over_polarisations_eV": 3.31, "polarisation_of_plasmon_and_onset": "along c", "lowest_plasmon_eV": 7.11, "interband_onset_eV": null, "reflectance_percent": {"450 nm": 57, "550 nm": 60, "633 nm": 62, "650 nm": 62}, "permittivity_at_633_nm": {"ε1": -8.7, "ε2": 15}, "interband_ε2": {"0.5 eV": 67, "0.75 eV": 43, "1 eV": 26, "1.25 eV": 18, "1.5 eV": 17, "2 eV": 14, "3 eV": 7.2, "5 eV": 2.9}, "plasmonic_quality_−ε1/ε2_at_633_nm": 0.6, "colour_CIELAB": {"L*": 82, "a*": 0, "b*": 2, "C*": 2}, "sunlight_absorbed_by_an_opaque_piece_percent": 36, "daylight_through_a_10_nm_film_percent": 34, "width_of_hyperbolic_range_eV": 0.0, "absorption_of_a_small_sphere_in_water_um2_per_um3": {"400 to 700 nm": 23, "700 to 1350 nm": 6.9}, "mean_interband_ε2_from_800_to_2500_nm": 31}, "structure": {"cell": {"a": 4.334, "b": 11.247, "c": 8.034}, "sites": [["Sr", "4c", 0, 0.0522, 0.25], ["Mg", "8f", 0, 0.3283, 0.0632], ["Rh", "4c", 0, 0.7699, 0.25]], "relaxed_in": "r²SCAN", "starting_structure": "a calculated one from the Open Quantum Materials Database"}, "ground_state": {"method": "r²SCAN", "program": "dft", "energy_above_hull_meV_per_atom": 0, "magnetic_order": "none"}, "notes_on_the_results": {"notes": ["The free electrons' plasma energy is 3.97 eV (3.8 along a, 3.3 along b and 4.7 along c). The plasmon is given for light polarised along c, where the crystal conducts best. With the transitions between bands, the lowest plasmon lies at 7.11 eV, where that polarisation's ε₁ rises through zero and ε₂, with the free electrons' part, is 2.0. By axis, the lowest plasmons are: 6.09 eV along a, 6.64 eV (a zero at 1.60 eV is too damped) along b and 7.11 eV along c.", "For light polarised along c, the ε₂ of the transitions between bands is already over 1 at 0.3 eV, the lowest energy that is looked at, so no onset is given. A clear window, in which it stays under 1 just above the plasmon, is looked for only where the plasmon lies under 5 eV.", "At 633 nm, by axis, ε is −15 + 18i along a, −1.1 + 13i along b and −9.7 + 12i along c. Depending on the polarisation, it reflects 71% along a, 48% along b and 66% along c, a contrast of 23 points.", "Between 0.5 and 5 eV, a small sphere of it in water absorbs with its most prominent peak at 4.00 eV, where its cross-section for each volume is 135 μm² per μm³ and ε is −3.0 + 2.3i for the polarisation that absorbs most. The sphere's plasmon needs ε₁ near −3.5 and a small ε₂.", "From 6.64 eV to 7.64 eV, ε₁ is negative for one polarisation and positive for another, and that is the widest of several such stretches. But to count as hyperbolic it has to be larger in size than ε₂ in both, and no such range is 0.05 eV wide. Within that stretch it comes nearest at 7.30 eV, where ε is 0.10 + 1.8i along a, 0.20 + 2.4i along b and −0.17 + 2.0i along c."]}, "run_times": {"this_property": ["r²SCAN single point with independent-particle optics (8 atoms, 320 k-points, 75 empty bands): 36 min on 4 vCPUs (AMD EPYC)."]}}